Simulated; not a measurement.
{"formula": "AgInHfS4", "space_group": "Imma", "property": "spin–orbit splittings at the band edges", "method": {"name": "r²SCAN with spin–orbit coupling", "program": "dft", "known_error": "In our tests on 11 semiconductors with no atom heavier than tellurium, r²SCAN's split-off energies were typically 5% under the measured ones (in Carrier and Wei, arXiv:cond-mat/0403409), while its gaps are usually too narrow, and its spin splittings have had only one test against measurement (Sakano et al., arXiv:1205.3005)."}, "notes": ["The bands, and so the gap, were made self-consistent with spin–orbit coupling, with no atom moved.", "The crystal has an inversion, which with time reversal keeps every level twofold, so no band's spins are split.", "The remaining notes are on the crystal's structure and ground state.", "r²SCAN puts Cu's and Ag's filled d levels too high, so such a compound's gap is typically 0.6 to 1.1 eV too narrow, and can close."], "values": {"r²SCAN_gap_without_the_coupling_eV": 1.0, "r²SCAN_gap_with_the_coupling_eV": 0.99, "valence_top_at": "Γ", "conduction_bottom_at": "Γ", "valence_spin_splitting_meV": 0, "valence_spin_splitting_coefficient_α_eV_Å": 0, "conduction_spin_splitting_meV": 0, "conduction_spin_splitting_coefficient_α_eV_Å": 0}, "structure": {"cell": {"a": 7.488, "b": 7.605, "c": 11.055}, "sites": [["Ag", "4e", 0, 0.25, 0.6219], ["In", "4a", 0, 0, 0], ["Hf", "4c", 0.25, 0.25, 0.25], ["S", "8h", 0, 0.0212, 0.2471], ["S", "8i", 0.2347, 0.25, 0.0169]], "relaxed_in": "r²SCAN", "starting_structure": "a calculated one from the Alexandria database"}, "ground_state": {"method": "r²SCAN", "program": "dft", "energy_above_hull_meV_per_atom": 17, "magnetic_order": "none"}, "notes_on_the_results": {"notes": ["Without the coupling, neither edge is a threefold level that lies clear of the other bands, so no split-off energy is given."]}, "run_times": {"this_property": ["r²SCAN+SOC single point with band energies (14 atoms, 48 k-points, with a search for the band edges over many further k-points): 22 s on 16 vCPUs (AMD EPYC)."]}}